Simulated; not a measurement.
{"formula": "TaNb8", "space_group": "I4/mmm", "property": "optical response and colour of a metal", "method": {"name": "r²SCAN", "program": "dft", "known_error": "In our tests on 21 metals, its reflectance near 633 nm missed the measured one by 4 percentage points in the median, but by 19 to 28 in copper, TiN and AuAl₂, and in an earlier test by 38 in VN."}, "notes": ["The spectrum is that of independent particles, without local fields or spin–orbit coupling. The free electrons' damping isn't calculated, but taken as 0.1 eV. The transitions between bands are smeared by 0.1 eV, and their lifetimes, which would smooth peaks and dips, are left out.", "A reflectance is a flat surface's at normal incidence, and the colour is that of its mirror reflection in daylight. They and ε are means over polarisations. The film is free-standing and has that mean ε, and the sunlight is AM1.5G. The sphere is far smaller than the wavelength, and a value for a range is a mean over photon energy. The dip is the lowest clear local minimum from 390 to 750 nm, and its place is only rough.", "The lowest plasmon is taken as the first energy at which ε₁ rises through zero with an ε₂ under 2, or under 5 if that zero is sharp. The strongest peak of energy loss can lie far higher. Over 8 eV ε₁ often grazes zero, so the plasmon can be many eV wide, and another zero could have counted. Its energy hasn't been tested against measurement."], "values": {"unscreened_plasma_energy_of_free_electrons_eV": 7.99, "least_unscreened_plasma_energy_over_polarisations_eV": 7.72, "polarisation_of_plasmon_and_onset": "none, as they are those of the mean ε", "lowest_plasmon_eV": 10.43, "interband_onset_eV": null, "reflectance_percent": {"450 nm": 56, "550 nm": 52, "633 nm": 52, "650 nm": 53}, "permittivity_at_633_nm": {"ε1": -1.7, "ε2": 16}, "dip_in_reflectance": {"wavelength_nm": 590, "reflectance_percent": 51}, "interband_ε2": {"0.5 eV": 15, "0.75 eV": 7.0, "1 eV": 7.7, "1.25 eV": 10, "1.5 eV": 13, "2 eV": 16, "3 eV": 19, "5 eV": 23}, "plasmonic_quality_−ε1/ε2_at_633_nm": 0.11, "colour_CIELAB": {"L*": 77, "a*": 2, "b*": -4, "C*": 4}, "sunlight_absorbed_by_an_opaque_piece_percent": 31, "daylight_through_a_10_nm_film_percent": 24, "width_of_hyperbolic_range_eV": 0.0, "absorption_of_a_small_sphere_in_water_um2_per_um3": {"400 to 700 nm": 13, "700 to 1350 nm": 4.6}, "mean_interband_ε2_from_800_to_2500_nm": 9.5}, "structure": {"cell": {"a": 9.916, "c": 3.303}, "sites": [["Ta", "2a", 0, 0, 0], ["Nb", "8h", 0.3329, 0.3329, 0], ["Nb", "8i", 0.3324, 0, 0]], "relaxed_in": "r²SCAN", "starting_structure": "a calculated one from the Open Quantum Materials Database"}, "ground_state": {"method": "r²SCAN", "program": "dft", "energy_above_hull_meV_per_atom": 1, "magnetic_order": "none"}, "notes_on_the_results": {"notes": ["The free electrons' plasma energy is 7.99 eV (7.7 across c and 8.5 along c). The mean ε₁ first rises through zero at 2.07 eV, but with an ε₂ of 17 that is too damped to count as a plasmon. The lowest zero that is sharp, or has little loss, is the plasmon at 10.43 eV.", "Up to 8 eV, the mean ε₂ of the transitions between bands has local peaks of 22 at 2.7 eV and 27 at 4.8 eV. It is already over 1 at 0.3 eV, the lowest energy that is looked at, so no onset is given. A clear window, in which it stays under 1 just above the plasmon, is looked for only where the plasmon lies under 5 eV.", "Between 0.5 and 5 eV, a small sphere of it in water absorbs with its most prominent peak at 4.08 eV, where its cross-section for each volume is 27 μm² per μm³ and ε is 1.2 + 14i. The sphere's plasmon needs ε₁ near −3.5 and a small ε₂."]}, "run_times": {"this_property": ["r²SCAN single point with independent-particle optics (9 atoms, 375 k-points, 93 empty bands): 14 min on 4 vCPUs (AMD EPYC)."]}}